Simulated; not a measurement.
{"fragment": "SiI2CH3", "formula": "SiCH3I2", "face": "tetragonal MoSi₂(110)", "about": "Part of a network of reactions for the thermal atomic layer deposition of MoSi2 on itself. The slab was cut from the crystal at rev-vdW-DF2's lattice (a = 3.215, c = 7.867 Å), and is 6.8 Å thick, with its lowest 50% of atoms held and Mo and Si outermost. In rev-vdW-DF2 its surface energy is 8% above that of the lowest face that was tried, (112), at chemical potentials midway between those of the film's equilibria with its two neighbouring solids. In rev-vdW-DF2's tests of this slab with Cl, CO and an adatom, a finer k-mesh than the energies' moved an energy of adsorption by up to 0.005 eV (0.2%), a wider cell (where the site was the same) by 0.007 eV (0.3%), and more held layers by 0.04 eV (2.1%), where the percentages are of those energies' mean size. The film is taken to be this form of the crystal, though it may grow in another, or be amorphous.", "method": "Plane-wave PAW DFT. rev-vdW-DF2 made the structures and vibrations, from starts that learned potentials proposed, and r²SCAN+rVV10, optB88-vdW and RPBE are single points on those structures. optB88-vdW is close kin to rev-vdW-DF2, so their agreement shows little, and RPBE has no dispersion, so it binds large fragments too weakly. A star marks what is adsorbed. Each fragment is alone in its cell on a clean face, where a film that grows is crowded and rough. Energies are electronic, with no zero-point energy unless they say so. The slab is Mo28Si56, with its lowest 42 atoms held, in a cell of 1.25 nm² by 25 Å, with a dipole correction. Its k-mesh is 2×2 shifted for structures and 3×3 for energies, which are extrapolated from a Gaussian smearing of 0.2 eV. Each energy had a search for lower electronic states. rev-vdW-DF2's also tested for a magnet, and the other methods have spin only where it found one. Free molecules and solids were relaxed in rev-vdW-DF2 too, in cells and meshes of their own, and each method has one cutoff for them and the slab. Atoms count as bonded within 1.22 times the sum of their covalent radii plus 0.1 Å, and hollows of different stacking aren't told apart. Wavenumbers are with the slab held still, so by the reduced mass the stretch of a bond to one of its atoms is too low, by up to about half where that atom is much the lighter.", "search": "The learned potential PET-MAD relaxed 112 starts, which were made by docking it at random sites. It then tried 64 changes to the lowest. Another learned potential relaxed 144 more starts. DFT relaxed 2 of the proposed structures.", "known_errors": ["Against 9 binding energies of H, O and small molecules on Ru, Rh and Ir, derived from measurements, the mean absolute error was 0.33 eV (29% of the mean size) in rev-vdW-DF2, 0.49 (43%) in r²SCAN+rVV10, 0.33 (29%) in optB88-vdW and 0.29 (25%) in RPBE. In rev-vdW-DF2, all of them were too strong. RPBE's error is mostly that of NH₃ and two alkanes, which it binds too weakly or not at all. In rev-vdW-DF2, 7 differences between them of over 0.2 eV (0.61 on average) were 25% off, and 100% had the right sign. So rev-vdW-DF2 missed our pass mark (0.2 eV and 25%, with differences under 50% off and 85% right in sign). Trends between faces are barely tested. No measured case had a halogen, a precursor or a large ligand, or was on Mo or a compound.", "A random 75 early fragments were searched again, about three times as hard and from another seed. In rev-vdW-DF2 that found a state over 0.1 eV lower (3% of a mean formation energy) in 6 of them, by at most 0.8 eV. The larger ones among them had had about 50 to 65 starts on PET-MAD, where later ones have 112."], "first_starts_that_became_something_else_on_PET-MAD": {"SiCH3* + 2 I*": 38}, "formation_energy_eV": {"reaction": "CH4(g) + SiH4(g) + 2 HI(g) → SiI2CH3* + 3.5 H2(g)", "rev-vdW-DF2": -3.82, "r²SCAN+rVV10": -3.76, "optB88-vdW": -3.78, "RPBE": -2.21, "range": "1.61 eV, 47% of their mean size (0.06 eV without RPBE)", "signs": "agree"}, "in_rev-vdW-DF2": {"bonded": "Si to 1 Mo and 1 Si; I to 1 Mo (×2)", "bonds_to_the_slab_Å": {"Si5–Mo(s)": [2.46], "Si5–Si(s)": [2.85], "I6–Mo(s)": [2.89], "I7–Mo(s)": [2.88]}, "own_bonds_Å": {"C1–H2": 1.1, "C1–H3": 1.1, "C1–H4": 1.1, "C1–Si5": 1.89, "Si5–I6": 2.85, "Si5–I7": 2.82}, "bader_charge_e": -0.41, "bader_charges_e": {"C1": -0.71, "H2": 0.03, "H3": 0.03, "H4": 0.03, "Si5": 0.98, "I6": -0.38, "I7": -0.39}, "work_function_eV": {"clean": 4.45, "with_it": 4.39}, "d_band_centre_of_the_bonded_atoms_when_clean_eV": -0.11, "largest_move_of_a_slab_atom_Å": 0.17, "wavenumbers_cm-1": "36 50 59 83 98 102 110 132 155 163 173 245 659 727 742 1209 1389 1391 2936 3010 3035", "structure_Å": "C1 0.00 0.00 3.98; H2 -0.27 1.06 4.09; H3 -0.50 -0.58 4.76; H4 1.09 -0.10 4.09; Si5 -0.45 -0.53 2.22; I6 -3.25 -0.80 2.70; I7 -0.29 -3.31 2.69; Si(s) -1.55 -1.68 -0.15; Mo(s) 0.13 0.26 -0.04; Mo(s) -4.06 -1.12 -0.06; Mo(s) -0.64 -4.08 -0.06"}, "run_times": ["a search for a fragment's poses with the learned potential PET-MAD (91 atoms): 551 s on 16 vCPUs (Intel Xeon).", "relaxations with a learned potential, and not DFT (91 atoms): 16 s on one shared H100.", "rev-vdW-DF2 relaxation of a slab, 3 runs (84 to 91 atoms): 23 to 90 s each on 16 vCPUs (AMD EPYC, Intel Xeon).", "rev-vdW-DF2 single point on a slab, with a search for lower electronic states, 3 runs (84 to 91 atoms): 23 to 313 s each on 16 vCPUs (AMD EPYC, Intel Xeon).", "r²SCAN+rVV10 single point on a slab, with a search for lower electronic states, 2 runs (84 to 91 atoms): 89 to 144 s each on 16 vCPUs (AMD EPYC).", "optB88-vdW single point on a slab, with a search for lower electronic states, 2 runs (84 to 91 atoms): 34 to 57 s each on 16 vCPUs (AMD EPYC).", "RPBE single point on a slab, with a search for lower electronic states, 2 runs (84 to 91 atoms): 37 to 56 s each on 16 vCPUs (AMD EPYC, Intel Xeon).", "rev-vdW-DF2 force constants of an adsorbate by finite differences in the DFT code, 2 runs (91 atoms): 288 to 295 s each on 16 vCPUs (AMD EPYC, Intel Xeon)."]}